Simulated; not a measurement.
{"formula": "Li8NpO6", "space_group": "R-3", "property": "relaxed structure and formation energy", "method": {"name": "r²SCAN", "program": "dft", "known_error": "On compounds of Pa to Cm in our tests, with or without rVV10, it missed over 50 measured formation enthalpies by 0.07 to 0.08 eV per atom and 147 volumes by 2.2% on average."}, "notes": ["The values with spin–orbit coupling rest on a further run, with no atom moved and the spins started along c. All the others leave it out. With Pa to Cm we haven't tested the coupling's effect on the formation energy against measurement, and it can differ much between functionals and between programs.", "The hull is built from a list of measured and predicted phases of these elements, in the same method. Most of those were relaxed by a learned potential and then loosely by DFT, which in a few left the potential's cell as it was.", "In our tests the cohesive energies of Th to Cm missed by up to 1 eV per atom.", "A label such as Li1 counts that element's sites, in the structure's order.", "The formation energy is relative to bcc Li, α-Np and O₂ molecules.", "Our list of phases has no other structure of this formula, so none was compared.", "A partly filled 5f shell has several states in r²SCAN, and a calculation can end in one that is up to 0.1 eV per atom above the lowest, with another gap and another ranking of the magnetic orders.", "The moments on neptunium are the spins alone, without the orbital moment, which opposes the spin and is usually as large or larger. The real moments on neptunium, and their order, may be quite different, or they may vanish.", "Neptunium has no stable isotope, so this crystal is radioactive.", "r²SCAN can choose the wrong magnetic order, or give one to a crystal that really has none."], "caution": "Some of these results are doubtful; see the notes after them.", "structure": {"cell": {"a": 5.585, "c": 16.048}, "sites": [["Li", "6c", 0, 0, 0.3575], ["Li", "18f", 0.0233, 0.3774, 0.8758], ["Np", "3a", 0, 0, 0], ["O", "18f", 0.0063, 0.3566, 0.7524]], "relaxed_in": "r²SCAN", "before_relaxation": {"source": "a calculated one from the Open Quantum Materials Database", "space_group": "R-3", "cell": {"a": 5.579, "c": 15.978}, "sites": [["Li", "6c", 0, 0, 0.3461], ["Li", "18f", 0.0167, 0.3697, 0.8759], ["Np", "3a", 0, 0, 0], ["O", "18f", 0.0053, 0.3485, 0.7514]]}}, "values": {"formation_energy_eV_per_atom": -2.314, "energy_above_hull_meV_per_atom": 10, "cohesive_energy_eV_per_atom": 4.58, "band_gap_eV": 1.74, "gap_is_direct": false, "least_direct_gap_eV": 1.77, "density_g_per_cm3": 4.46, "volume_Å3_per_atom": 9.63, "magnetic_order": "ferromagnetic", "kind_of_order_is_decided_in_this_method": false, "net_moment_μB_per_formula_unit": 3.0, "formation_energy_with_spin_orbit_eV_per_atom": -2.314, "band_gap_with_spin_orbit_eV": 1.68, "dimensions_of_bonding": 3, "is_polar": false, "nearest_neighbours_Å": {"Li–O": 1.88, "Np–O": 2.25}, "neighbours": {"Li1": "6 O (3 at 2.08 and 3 at 2.65 Å) and 3 Li at 2.47 Å [LiO₆ octahedron, uneven bonds, angles 80 to 99°]", "Li2": "4 O at 1.88 to 2.04 Å [LiO₄ tetrahedron, angles 99 to 123°]", "Np": "6 O at 2.25 Å [NpO₆ octahedron, angles 87 to 93°]", "O": "6 Li (5 at 1.88 to 2.08 and 1 at 2.65 Å) and 1 Np at 2.25 Å"}, "shortest_distances_of_other_pairs_Å": {"Li–Li": 2.32, "Li–Np": 2.86}, "lowest_mixture_of_other_formulas": [{"formula": "Li2O", "space_group": "Fm-3m", "share_of_atoms": 0.8, "formation_energy_eV_per_atom": -1.982, "structure_is_from": "the Materials Project"}, {"formula": "NpO2", "space_group": "Fm-3m", "share_of_atoms": 0.2, "formation_energy_eV_per_atom": -3.689, "structure_is_from": "the Materials Project"}], "energy_above_that_mixture_meV_per_atom": 10}, "notes_on_the_results": {"notes": ["DFT reaches this structure both by itself and after a learned potential has taken the relaxation's first steps. No distortion of lower symmetry was looked for, except any that an order of spins or orbitals brings, so the crystal may be unstable against one.", "Through its 6 O, Li1 shares edges with 9 Li and 3 Np, and corners with 12 Li (Li–O–Li 119 to 164°). Through its 4 O, Li2 shares edges with 5 Li and 1 Np, and corners with 10 Li (Li–O–Li 97 to 164°) and 2 Np. Through its 6 O, Np shares edges with 12 Li, and corners with 12 Li.", "The relaxed crystal is itself among the listed phases, one from OQMD.", "The magnetic order is undecided, since the lowest states are too close to rank with confidence.", "The band gap is indirect, from the zone-boundary point k = (0, 0.5, 1) to a point near k = (0.37, 0.26, 0.36). Both edges of the gap belong to the majority spin. The least direct gap within one spin lies at the zone-boundary point k = (0, 0.5, 1). r²SCAN puts the filled 5f levels of neptunium too high and the empty ones too low, so the real gap may be much wider than r²SCAN's, as it was by 1.5 to 2 eV in our tests of three dioxides. Here k is in the reciprocal axes of the conventional cell."]}, "run_times": {"relaxation_and_ground_state": ["The learned potential PET-OMat, first guess at the structure, which DFT may not use (15 atoms): 9 s on 4 vCPUs (Intel Xeon).", "r²SCAN single point, 4 runs (15 atoms): from 12 s to 26 s (both of those: 4×4×4 k-mesh, spin-polarised) on 4 vCPUs, summing to 73 s.", "r²SCAN single point, 11 runs (spin-polarised): from 5 s (15 atoms, 7×7×7 k-mesh, light settings) to 7.3 min (30 atoms, 200 k-points, light settings) on 16 vCPUs, summing to 22 min.", "r²SCAN relaxation, 4 runs (spin-polarised): from 18 s (15 atoms, 50 k-points, 6 steps) to 2.1 min (30 atoms, 32 k-points, 6 steps) on 16 vCPUs, summing to 4.6 min.", "r²SCAN single point with band energies, 2 runs (15 atoms, 294 k-points, spin-polarised): 39 s (bands at 253 k-points) and 80 s (bands at 82 k-points) on 16 vCPUs.", "r²SCAN single point with band energies (15 atoms, 48 k-points, bands at 18 k-points, spin-polarised): 36 s on 4 vCPUs (AMD EPYC).", "r²SCAN+SOC single point with band energies (15 atoms, 48 k-points, bands at 18 k-points): 2.0 min on 16 vCPUs (Intel Xeon).", "Together these used 8.2 vCPU-hours."]}}